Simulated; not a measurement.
{"formula": "Ba2CaCl6", "space_group": "Immm", "property": "refractive index and optical absorption", "method": {"name": "r²SCAN+rVV10 by independent particles, moved to HSE06's gap, without excitons, local fields, phonons or spin–orbit coupling", "program": "dft", "known_error": "In our tests on 54 crystals with direct gaps over 1.2 eV, it missed the refractive index measured below the gap by 3% on average, while Abbe numbers were about a quarter too high, and absorption near the edge was often only half the measured."}, "notes": ["The onsets rest on HSE06's gap, which is too narrow in such halides, and leave out excitons, which lower a real edge and so take back part of that error. In our tests on five, that gap lay from 1.5 eV under the measured edge of absorption to 0.3 above it.", "Coordinates of k are in the reciprocal axes of the conventional cell.", "The remaining notes are on the crystal's structure and ground state.", "The gap of a halide in r²SCAN+rVV10 is typically 25 to 35% too narrow, by our tests."], "values": {"refractive_index_at_long_wavelengths": 1.71, "electronic_permittivity": 2.94, "refractive_index_at_589_nm": 1.74, "refractive_index_at_589_nm_by_polarisation": {"along a": 1.73, "along b": 1.74, "along c": 1.74}, "birefringence_at_long_wavelengths": 0.006, "birefringence_at_589_nm": 0.006, "abbe_number": 47, "onset_of_direct_absorption_at_1_per_μm_eV": 6.88, "onset_above_band_gap_eV": 0.34, "onset_of_direct_absorption_at_10_per_μm_eV": 7.38, "direct_absorption_at_589_nm_per_μm": 0, "efficiency_of_an_ideal_solar_cell_0.5_μm_thick_by_direct_absorption_percent": 0.0}, "structure": {"cell": {"a": 5.041, "b": 7.127, "c": 14.874}, "sites": [["Ba", "4i", 0, 0, 0.3358], ["Ca", "2a", 0, 0, 0], ["Cl", "4h", 0, 0.2711, 0.5], ["Cl", "8l", 0, 0.2399, 0.1577]], "relaxed_in": "r²SCAN+rVV10", "starting_structure": "a calculated one from the Alexandria database"}, "ground_state": {"method": "r²SCAN+rVV10", "program": "dft", "energy_above_hull_meV_per_atom": 45, "magnetic_order": "none"}, "notes_on_the_results": {"notes": ["Every transition is moved up by 0.93 eV, which makes the least direct gap 6.54 eV, as in HSE06. That is also its band gap.", "The transition across r²SCAN+rVV10's least direct gap, at the zone-boundary point k = (0, 0, 1), is weak: its Kane energy 2|p|²/m is 0.02 eV, as a mean over polarisations (0.00 along a, 0.06 along b and 0.00 along c). The first transition at that point whose mean Kane energy is 1 eV or more lies 1.29 eV higher.", "Direct absorption that is under 1 per μm, but can still matter in a thick piece, begins at the least direct gap of 6.54 eV.", "Some polarisation reaches 1 per μm at 6.82 eV, and at 6.95 eV all of them do, a spread of 0.14 eV. By axis, it is first reached at 6.95 eV along a, 6.82 eV along b and 6.95 eV along c.", "Up to 14 eV, the mean ε₂, smoothed by 0.1 eV, has a peak of 5.8 at 8.8 eV."]}, "run_times": {"this_property": ["HSE06 single point with band energies (9 atoms, 32 k-points, bands at 4 k-points): 10 s on 16 vCPUs (Intel Xeon).", "r²SCAN+rVV10 single point with independent-particle optics (9 atoms, 64 k-points, 32-point k-mesh for the optics, 103 bands, k·p interpolation between the k-points): 65 s on 4 vCPUs (Intel Xeon).", "r²SCAN+rVV10 single point with independent-particle optics (9 atoms, 64 k-points, 1 k-point for the optics, 45 empty bands): 43 s on 4 vCPUs (Intel Xeon).", "Together these used 9.9 vCPU-minutes."]}}